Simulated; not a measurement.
{"formula": "PtCrTaO6", "space_group": "P4_2nm", "property": "electric field gradients and quadrupole couplings", "method": {"name": "r²SCAN+U (U = 1 eV on Cr)", "program": "dft", "known_error": "In our tests on 74 crystals, none a known magnet or with a U, 83 quadrupole couplings lay typically 10% from the measured ones, but small ones can be far off, and in four salts with nearly degenerate d orbitals Fe's Mössbauer splittings were mostly 1.6 to 3 times too large."}, "notes": ["The gradients are for atoms at rest. Vzz is the tensor's principal value of largest size. A coupling is the size of eQVzz/h, for the isotope's tabulated quadrupole moment Q (Stone, IAEA, INDC(NDS)-0833, 2021). A site's number counts its element's sites in the structure's order.", "Spin–orbit coupling is left out, which can move the gradients at and beside Pt and Ta. In our tests it moved some heavy elements' by next to nothing, and Bi's in Bi₂Se₃ by over half.", "The gradients are those of the magnetic state, whose order, uneven filling of the orbitals or slight distortion can give a site a gradient or an asymmetry that the structure's symmetry forbids. Where it makes a site's atoms differ, the largest is given. An NQR line leaves out the hyperfine field of that order, which would split it.", "The remaining notes are on the crystal's structure and ground state.", "In our tests on oxides, the gap in r²SCAN with a U missed measured ones by 0.5 eV on average, and was about as often too wide as too narrow.", "r²SCAN+U can choose the wrong magnetic order, or give one to a crystal that really has none."], "caution": "Some of these results are doubtful; see the notes after them.", "values": {"sites": {"Pt": {"Vzz_1e21_V_per_m2": null}, "Cr": {"Vzz_1e21_V_per_m2": -1.45, "asymmetry": 0.88, "isotope": "53Cr", "quadrupole_coupling_size_MHz": 5.27, "highest_NQR_line_MHz": 2.95}, "Ta": {"Vzz_1e21_V_per_m2": -13.7, "asymmetry": 0.74, "isotope": "181Ta", "quadrupole_coupling_size_MHz": 1053, "highest_NQR_line_MHz": 213}, "O1": {"Vzz_1e21_V_per_m2": 10.6, "asymmetry": 0.86, "Vzz_axis": "towards a neighbouring Pt", "isotope": "17O", "quadrupole_coupling_size_MHz": 6.55, "highest_NQR_line_MHz": 1.77}, "O2": {"Vzz_1e21_V_per_m2": 10.6, "asymmetry": 0.58, "Vzz_axis": "towards a neighbouring Pt", "isotope": "17O", "quadrupole_coupling_size_MHz": 6.55, "highest_NQR_line_MHz": 1.86}, "O3": {"Vzz_1e21_V_per_m2": 11.0, "asymmetry": 0.6, "Vzz_axis": "towards a neighbouring Pt", "isotope": "17O", "quadrupole_coupling_size_MHz": 6.8, "highest_NQR_line_MHz": 1.92}}}, "structure": {"cell": {"a": 4.621, "c": 9.185}, "sites": [["Pt", "2a", 0, 0, 0], ["Cr", "2a", 0, 0, 0.3341], ["Ta", "2a", 0, 0, 0.6657], ["O", "4c", 0.1934, 0.1934, 0.1695], ["O", "4c", 0.1951, 0.1951, 0.5031], ["O", "4c", 0.1972, 0.1972, 0.8292]], "relaxed_in": "r²SCAN+U (U = 1 eV on Cr)", "starting_structure": "a calculated one from the Alexandria database"}, "ground_state": {"method": "r²SCAN+U", "program": "dft", "energy_above_hull_meV_per_atom": 13, "magnetic_order": "antiferromagnetic"}, "notes_on_the_results": {"notes": ["In 10²¹ V/m², Vzz comes out as −5.27 (asymmetry 1.00) at Pt. That isn't given as a value, since it's what is left of large parts that cancel, on which our codes have disagreed.", "By Löwdin's projections, O1's p orbital along the axis of Vzz holds 1.50 electrons, and the two across it 1.74 each on average; O2's p orbital along the axis of Vzz holds 1.50 electrons, and the two across it 1.74 each on average; O3's p orbital along the axis of Vzz holds 1.50 electrons, and the two across it 1.73 each on average. These counts move charge from anions to cations, so they compare only between sites with like neighbours, and to about 0.03 electron. In our tests such counts followed large changes of a gradient, but not always those of about 10%.", "Where the asymmetry is near 1, Vzz's sign and axis say little."]}, "run_times": {"this_property": ["r²SCAN+U single point with electric field gradients (36 atoms, 96 k-points, spin-polarised): 90 s on 16 vCPUs (AMD EPYC).", "r²SCAN+U single point (36 atoms, 96 k-points, spin-polarised): 83 s on 16 vCPUs (AMD EPYC).", "Together these used 46 vCPU-minutes."]}}